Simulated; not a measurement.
{"material": "Nb₅Sb₄ on CdSe(0001)", "family": "metallic compounds on III–V and II–VI semiconductors", "design": {"semiconductor": "CdSe", "face": "(0001)", "contact": "Nb5Sb4"}, "name": "Nb₅Sb₄ on CdSe(0001)", "semiconductor": "CdSe", "semiconductor_face": "(0001)", "contact": "Nb5Sb4", "contact_structure": "relaxed from COD 1538078", "contact_space_group": "I4/m", "spin": "none, so any magnetic order is left out", "terminating_element": null, "segregated_element": null, "method": "Periodic cells of alternating semiconductor and contact, each with two interfaces and its own orientation of the contact, which takes the strain. The learned potential PET-MAD chose each cell's endings and arrangement. Our DFT code then relaxed all but the semiconductor's middle in r²SCAN (PAW, 480 eV). A barrier joins r²SCAN's Fermi level to the bulk's HSE06 band edges through the electrostatic potential in that middle, with spin–orbit coupling in the valence edge. It is the named face's, and the interface energy is the mean of that face's and the opposite one's. The interface energy is against the bulk semiconductor and the strained contact, whose strain energy is the learned potential's, at the chemical potentials given, which are in the middle of any range that is left free, and against the pure element for any added atoms. That with no reservoir has each cell at the potentials that favour it least, of those that the two crystals allow. A relaxation has settled once its forces are under 0.12 eV/Å and the next step promises under 0.03 eV, or once they are under 0.35 eV/Å and two steps have gained under 0.03 eV.", "check_against_measurements": {"summary": "This method failed its comparison with measurements on such contacts. Against 47 published barriers of cleanly laid contacts on III–V crystals, nearly all pure metals and two on an antimony-covered face, it was 0.30 eV off (root mean square), and 0.19 eV too low on average. The difference between two contacts on one crystal was 0.22 eV off, which is worse than the 0.17 eV of predicting none, though the difference between two semiconductors under one metal did beat that. These compounds, the ordered alloys and interface energies are unchecked. So these values are this method's, and aren't known to be a real contact's.", "properties": {}}, "notes": ["on this polar face the barrier is rough, as the potential's slope in the semiconductor's middle is followed in a straight line to the face", "every interface is clean and at 0 K; the search lets the outer 3 to 4 Å of each crystal mix, which for a reactive metal can take up most or all of the contact, as that may be only 11 Å thick", "the search is short and can miss the lowest arrangement, and the barriers have no image lowering or band bending", "the k-mesh is shifted to leave out the zone's centre, so states at a band's very edge aren't sampled; a negative barrier means that the Fermi level lies in the band, and its size is rough", "VASP supplied the band edges' small steps from the k-mesh to the true extrema, and the spin–orbit shift", "the search could add or remove outer atoms, so the element that meets the contact needn't be the one that usually ends this face", "the comparison with measurements above has no II–VI crystal; in a separate one, electron barriers on ZnS, ZnTe and CdTe were nearly 0.4 eV too low"], "caution": "Some of these results are doubtful; see the notes after them.", "electron_barrier_eV": -0.19, "hole_barrier_eV": 1.61, "hse06_band_gap_eV": 1.41, "interface_energy_J_per_m2": 0.52, "interface_energy_with_no_reservoir_J_per_m2": 1.05, "values_are": "means over the cells", "cells_without_a_result": 0, "barrier_standard_error_eV": 0.1, "barrier_standard_error_is": "from the 0.14 eV by which such a contact's cells usually scatter", "chemical_potentials_against_the_elements_eV": {"Cd": -0.76, "Se": -0.76, "Nb": -0.33, "Sb": -0.41}, "cells": [{"contact_face": "(100)", "contact_strains_percent": [5.0, 4.6], "area_angstrom2": 81.8, "formula": "Cd35Nb30Sb22Se42", "electron_barrier_eV": -0.26, "hole_barrier_eV": 1.68, "interface_energy_J_per_m2": 0.43, "rough_electron_barrier_at_the_opposite_face_eV": 0.15, "depth_of_the_deepest_atom_whose_bonding_differs_from_the_bulks_angstrom": 4.1, "k_mesh": [4, 4, 1], "largest_force_eV_per_angstrom": 0.056, "relaxation_settled": true, "thickest_mixed_layer_angstrom": 0.0, "contact_atoms": 52, "contact_atoms_over_3.6_angstrom_from_the_semiconductors": 37, "structure_from_the_learned_potential": {"lattice_angstrom": [[0.0, 7.528, 0.0], [-10.865, -3.764, 0.0], [-0.081, 1.298, 41.823]], "species": ["Nb", "Nb", "Sb", "Sb", "Sb", "Nb", "Sb", "Nb", "Nb", "Nb", "Sb", "Sb", "Nb", "Nb", "Se", "Se", "Se", "Se", "Se", "Se", "Cd", "Cd", "Cd", "Cd", "Cd", "Se", "Se", "Se", "Se", "Se", "Cd", "Cd", "Cd", "Cd", "Cd", "Se", "Se", "Se", "Se", "Se", "Cd", "Cd", "Cd", "Cd", "Cd", "Se", "Se", "Se", "Se", "Se", "Cd", "Cd", "Cd", "Cd", "Cd", "Se", "Se", "Se", "Se", "Se", "Cd", "Cd", "Cd", "Cd", "Cd", "Se", "Se", "Se", "Se", "Se", "Cd", "Cd", "Cd", "Cd", "Cd", "Se", "Se", "Se", "Se", "Se", "Cd", "Cd", "Cd", "Cd", "Cd", "Se", "Se", "Se", "Se", "Se", "Se", "Nb", "Nb", "Nb", "Nb", "Sb", "Sb", "Sb", "Sb", "Nb", "Nb", "Nb", "Nb", "Sb", "Sb", "Nb", "Nb", "Sb", "Sb", "Nb", "Nb", "Nb", "Nb", "Sb", "Sb", "Sb", "Sb", "Nb", "Nb", "Nb", "Nb", "Sb", "Sb", "Nb", "Nb", "Sb", "Sb", "Nb", "Nb"], "cartesian_positions_angstrom": [[-3.003, 0.46, -17.879], [-3.001, 4.364, -17.876], [-7.843, 0.58, -17.846], [-7.84, 4.237, -17.838], [-1.241, 2.413, -16.822], [-5.963, -1.353, -16.938], [-1.062, 6.179, -16.767], [-6.014, 2.41, -16.666], [-9.3, -1.356, -16.266], [-9.121, 2.415, -15.912], [-4.356, 4.379, -15.443], [-4.35, 0.441, -15.447], [-7.215, 0.113, -14.968], [-7.222, 4.724, -14.938], [-9.835, 0.39, -14.413], [-9.817, -3.086, -14.4], [-7.081, 2.405, -14.064], [-2.029, 6.232, -12.923], [-3.697, 2.479, -12.745], [-6.837, -1.296, -12.722], [-4.134, -0.046, -11.949], [-0.579, 0.708, -11.966], [-5.652, 3.885, -11.83], [-1.618, 3.84, -11.771], [-9.656, -0.8, -11.817], [-6.517, 3.745, -9.367], [-0.002, 0.035, -9.374], [-8.707, -0.01, -9.396], [-4.382, -0.031, -9.31], [-2.129, 3.788, -9.158], [-10.811, -1.269, -8.365], [-6.569, -1.27, -8.426], [-8.747, 2.473, -8.446], [-2.151, 6.331, -8.412], [-4.337, 2.49, -8.424], [-10.865, -1.255, -5.757], [-6.519, -1.255, -5.757], [-8.692, 2.509, -5.757], [-2.173, 6.273, -5.757], [-4.346, 2.509, -5.757], [-8.692, 0.0, -4.877], [-4.346, 0.0, -4.877], [-6.519, 3.764, -4.877], [0.0, 0.0, -4.877], [-2.173, 3.764, -4.877], [-8.692, 0.0, -2.212], [-4.346, 0.0, -2.212], [-6.519, 3.764, -2.212], [0.0, 0.0, -2.212], [-2.173, 3.764, -2.212], [-10.865, -1.255, -1.332], [-6.519, -1.255, -1.332], [-8.692, 2.509, -1.332], [-2.173, 6.273, -1.332], [-4.346, 2.509, -1.332], [-10.865, -1.255, 1.332], [-6.519, -1.255, 1.332], [-8.692, 2.509, 1.332], [-2.173, 6.273, 1.332], [-4.346, 2.509, 1.332], [-8.692, 0.0, 2.212], [-4.346, 0.0, 2.212], [-6.519, 3.764, 2.212], [0.0, 0.0, 2.212], [-2.173, 3.764, 2.212], [-8.692, 0.0, 4.877], [-4.346, 0.0, 4.877], [-6.519, 3.764, 4.877], [0.0, 0.0, 4.877], [-2.173, 3.764, 4.877], [-10.865, -1.255, 5.757], [-6.519, -1.255, 5.757], [-8.692, 2.509, 5.757], [-2.173, 6.273, 5.757], [-4.346, 2.509, 5.757], [-11.005, -1.29, 8.384], [-6.564, -1.23, 8.51], [-8.804, 2.463, 8.392], [-2.146, 6.15, 8.405], [-4.237, 2.594, 8.518], [-6.574, 3.681, 8.783], [-4.261, 0.018, 8.903], [-8.852, -0.05, 9.199], [-0.162, 0.044, 9.474], [-2.038, 3.725, 9.866], [-1.805, 1.722, 11.718], [-9.588, 3.734, 11.716], [-1.781, 5.629, 11.797], [-9.602, -0.045, 11.786], [-4.602, -0.054, 12.912], [-4.565, 3.706, 12.92], [-10.585, -1.924, 13.269], [-10.548, 1.833, 13.279], [-3.065, 1.813, 13.943], [-3.096, 5.606, 13.964], [-7.797, -1.937, 14.166], [-7.774, 1.828, 14.164], [-1.099, -0.052, 15.025], [-1.092, 3.713, 15.015], [-5.885, -0.066, 15.176], [-5.872, 3.722, 15.174], [-9.226, 3.705, 15.749], [-9.216, -0.047, 15.768], [-4.211, 1.824, 16.517], [-4.205, 5.598, 16.536], [-7.191, -1.934, 17.093], [-7.19, 1.84, 17.093], [-10.173, -1.94, 17.652], [-10.175, 1.827, 17.656], [-5.226, -0.045, 18.403], [-5.203, 3.707, 18.402], [-8.44, 3.71, 18.954], [-8.424, -0.056, 18.951], [-2.431, -0.054, 19.061], [-2.38, 3.708, 19.017], [-6.597, -1.948, 20.067], [-6.603, 1.843, 20.071], [-0.578, 1.81, 20.142], [-0.579, 5.61, 20.146], [-3.792, 5.533, 20.689], [-3.794, 1.889, 20.687], [-9.694, 3.713, 21.466], [-9.733, -0.053, 21.433], [-1.788, -0.049, 22.039], [-1.826, 3.72, 22.022], [-4.739, -0.055, 22.478], [-4.758, 3.709, 22.664], [-10.721, -1.91, 23.336], [-10.722, 1.806, 23.338]]}, "structure_relaxed_in_r2scan": {"lattice_angstrom": [[0.0, 7.528, 0.0], [-10.865, -3.764, 0.0], [-0.068, 1.334, 41.797]], "species": ["Nb", "Nb", "Sb", "Sb", "Sb", "Nb", "Sb", "Nb", "Nb", "Nb", "Sb", "Sb", "Nb", "Nb", "Se", "Se", "Se", "Se", "Se", "Se", "Cd", "Cd", "Cd", "Cd", "Cd", "Se", "Se", "Se", "Se", "Se", "Cd", "Cd", "Cd", "Cd", "Cd", "Se", "Se", "Se", "Se", "Se", "Cd", "Cd", "Cd", "Cd", "Cd", "Se", "Se", "Se", "Se", "Se", "Cd", "Cd", "Cd", "Cd", "Cd", "Se", "Se", "Se", "Se", "Se", "Cd", "Cd", "Cd", "Cd", "Cd", "Se", "Se", "Se", "Se", "Se", "Cd", "Cd", "Cd", "Cd", "Cd", "Se", "Se", "Se", "Se", "Se", "Cd", "Cd", "Cd", "Cd", "Cd", "Se", "Se", "Se", "Se", "Se", "Se", "Nb", "Nb", "Nb", "Nb", "Sb", "Sb", "Sb", "Sb", "Nb", "Nb", "Nb", "Nb", "Sb", "Sb", "Nb", "Nb", "Sb", "Sb", "Nb", "Nb", "Nb", "Nb", "Sb", "Sb", "Sb", "Sb", "Nb", "Nb", "Nb", "Nb", "Sb", "Sb", "Nb", "Nb", "Sb", "Sb", "Nb", "Nb"], "cartesian_positions_angstrom": [[-3.008, 0.492, -17.882], [-3.006, 4.298, -17.871], [-7.844, 0.53, -17.824], [-7.839, 4.254, -17.821], [-1.204, 2.396, -16.843], [-5.983, -1.377, -16.913], [-1.114, 6.158, -16.78], [-6.002, 2.394, -16.709], [-9.297, -1.377, -16.172], [-9.198, 2.414, -15.984], [-4.366, 4.328, -15.444], [-4.36, 0.45, -15.454], [-7.201, 0.051, -14.888], [-7.183, 4.738, -14.844], [-9.831, 0.433, -14.383], [-9.789, -3.163, -14.352], [-7.032, 2.38, -14.158], [-2.031, 6.198, -12.875], [-3.699, 2.405, -12.668], [-6.839, -1.284, -12.652], [-4.176, -0.124, -11.957], [-0.624, 0.749, -11.996], [-5.697, 3.847, -11.906], [-1.644, 3.803, -11.748], [-9.647, -0.765, -11.82], [-6.512, 3.738, -9.384], [0.002, 0.05, -9.38], [-8.7, 0.009, -9.379], [-4.39, -0.032, -9.285], [-2.131, 3.797, -9.116], [-10.808, -1.26, -8.373], [-6.564, -1.287, -8.434], [-8.742, 2.504, -8.456], [-2.148, 6.348, -8.422], [-4.34, 2.492, -8.437], [-10.865, -1.255, -5.757], [-6.519, -1.255, -5.757], [-8.692, 2.509, -5.757], [-2.173, 6.273, -5.757], [-4.346, 2.509, -5.757], [-8.692, 0.0, -4.877], [-4.346, 0.0, -4.877], [-6.519, 3.764, -4.877], [0.0, 0.0, -4.877], [-2.173, 3.764, -4.877], [-8.692, 0.0, -2.212], [-4.346, 0.0, -2.212], [-6.519, 3.764, -2.212], [0.0, 0.0, -2.212], [-2.173, 3.764, -2.212], [-10.865, -1.255, -1.332], [-6.519, -1.255, -1.332], [-8.692, 2.509, -1.332], [-2.173, 6.273, -1.332], [-4.346, 2.509, -1.332], [-10.865, -1.255, 1.332], [-6.519, -1.255, 1.332], [-8.692, 2.509, 1.332], [-2.173, 6.273, 1.332], [-4.346, 2.509, 1.332], [-8.692, 0.0, 2.212], [-4.346, 0.0, 2.212], [-6.519, 3.764, 2.212], [0.0, 0.0, 2.212], [-2.173, 3.764, 2.212], [-8.692, 0.0, 4.877], [-4.346, 0.0, 4.877], [-6.519, 3.764, 4.877], [0.0, 0.0, 4.877], [-2.173, 3.764, 4.877], [-10.865, -1.255, 5.757], [-6.519, -1.255, 5.757], [-8.692, 2.509, 5.757], [-2.173, 6.273, 5.757], [-4.346, 2.509, 5.757], [-11.027, -1.313, 8.363], [-6.595, -1.233, 8.503], [-8.843, 2.496, 8.397], [-2.193, 6.155, 8.384], [-4.253, 2.595, 8.511], [-6.591, 3.673, 8.782], [-4.303, 0.02, 8.906], [-8.9, -0.03, 9.184], [-0.249, 0.049, 9.561], [-2.017, 3.76, 9.863], [-1.751, 1.766, 11.722], [-9.64, 3.747, 11.772], [-1.715, 5.668, 11.787], [-9.656, -0.016, 11.79], [-4.49, -0.042, 12.984], [-4.472, 3.725, 12.974], [-10.499, -1.891, 13.348], [-10.478, 1.838, 13.376], [-2.911, 1.837, 13.951], [-2.922, 5.604, 13.97], [-7.734, -1.918, 14.151], [-7.719, 1.854, 14.153], [-1.068, -0.031, 15.119], [-1.06, 3.728, 15.118], [-5.877, -0.041, 15.185], [-5.856, 3.738, 15.183], [-9.18, 3.724, 15.728], [-9.175, -0.028, 15.734], [-4.177, 1.84, 16.525], [-4.176, 5.615, 16.536], [-7.145, -1.912, 17.089], [-7.142, 1.848, 17.089], [-10.108, -1.915, 17.642], [-10.104, 1.847, 17.649], [-5.128, -0.03, 18.43], [-5.126, 3.726, 18.427], [-8.369, 3.729, 18.94], [-8.369, -0.04, 18.952], [-2.332, -0.031, 19.041], [-2.307, 3.733, 18.996], [-6.567, -1.924, 20.054], [-6.572, 1.85, 20.056], [-0.537, 1.851, 20.15], [-0.541, 5.614, 20.157], [-3.764, 5.57, 20.646], [-3.765, 1.891, 20.64], [-9.669, 3.731, 21.462], [-9.682, -0.037, 21.468], [-1.765, -0.032, 22.022], [-1.8, 3.728, 21.994], [-4.71, -0.034, 22.478], [-4.766, 3.732, 22.59], [-10.678, -1.921, 23.352], [-10.677, 1.845, 23.344]]}}, {"contact_face": "(110)", "contact_strains_percent": [5.0, 3.6], "area_angstrom2": 114.5, "formula": "Cd49Nb51Sb40Se57", "electron_barrier_eV": -0.13, "hole_barrier_eV": 1.54, "interface_energy_J_per_m2": 0.61, "rough_electron_barrier_at_the_opposite_face_eV": 0.13, "k_mesh": [4, 2, 1], "largest_force_eV_per_angstrom": 0.127, "relaxation_settled": true, "thickest_mixed_layer_angstrom": 0.0, "contact_atoms": 91, "contact_atoms_over_3.6_angstrom_from_the_semiconductors": 69, "structure_from_the_learned_potential": {"lattice_angstrom": [[0.0, 7.528, 0.0], [-15.211, -3.764, 0.0], [9.09, 3.65, 44.915]], "species": ["Nb", "Nb", "Nb", "Nb", "Nb", "Nb", "Nb", "Nb", "Nb", "Nb", "Nb", "Nb", "Sb", "Sb", "Sb", "Sb", "Nb", "Nb", "Nb", "Nb", "Sb", "Sb", "Sb", "Sb", "Se", "Se", "Se", "Se", "Se", "Se", "Se", "Cd", "Cd", "Cd", "Cd", "Cd", "Cd", "Cd", "Se", "Se", "Se", "Se", "Se", "Se", "Se", "Cd", "Cd", "Cd", "Cd", "Cd", "Cd", "Cd", "Se", "Se", "Se", "Se", "Se", "Se", "Se", "Cd", "Cd", "Cd", "Cd", "Cd", "Cd", "Cd", "Se", "Se", "Se", "Se", "Se", "Se", "Se", "Cd", "Cd", "Cd", "Cd", "Cd", "Cd", "Cd", "Se", "Se", "Se", "Se", "Se", "Se", "Se", "Cd", "Cd", "Cd", "Cd", "Cd", "Cd", "Cd", "Se", "Se", "Se", "Se", "Se", "Se", "Se", "Cd", "Cd", "Cd", "Cd", "Cd", "Cd", "Cd", "Se", "Se", "Se", "Se", "Se", "Se", "Se", "Cd", "Cd", "Cd", "Cd", "Cd", "Cd", "Cd", "Se", "Se", "Se", "Se", "Se", "Se", "Se", "Se", "Nb", "Nb", "Nb", "Nb", "Nb", "Nb", "Nb", "Sb", "Sb", "Sb", "Sb", "Sb", "Nb", "Sb", "Nb", "Nb", "Sb", "Nb", "Sb", "Sb", "Sb", "Sb", "Sb", "Nb", "Nb", "Nb", "Nb", "Sb", "Sb", "Sb", "Sb", "Nb", "Nb", "Nb", "Nb", "Nb", "Nb", "Nb", "Nb", "Nb", "Nb", "Nb", "Nb", "Sb", "Sb", "Sb", "Sb", "Nb", "Nb", "Nb", "Nb", "Sb", "Sb", "Sb", "Sb", "Sb", "Sb", "Sb", "Sb", "Nb", "Nb", "Nb", "Nb", "Sb", "Sb", "Sb", "Sb"], "cartesian_positions_angstrom": [[-4.575, 0.855, -18.229], [-12.162, 2.771, -18.168], [-12.145, -0.988, -18.153], [-4.589, 4.649, -18.155], [-2.173, 2.782, -17.734], [-9.76, 0.93, -17.765], [-2.163, 6.487, -17.715], [-9.736, 4.636, -17.73], [-7.282, -0.984, -17.376], [-14.916, 0.849, -17.206], [-7.344, 2.787, -17.255], [-14.965, -2.894, -17.13], [-4.758, 2.684, -16.076], [-4.753, -0.953, -16.043], [-12.3, 0.924, -16.02], [-12.282, -2.9, -16.019], [-2.569, 0.889, -15.625], [-2.71, 4.608, -15.613], [-10.181, -0.957, -15.627], [-10.07, 2.735, -15.555], [-7.995, 0.827, -15.383], [-8.003, 4.75, -15.331], [-0.518, 6.43, -15.252], [-0.5, 2.8, -15.212], [-4.124, 4.517, -13.098], [-10.74, -0.922, -12.972], [-13.086, 2.914, -12.967], [-2.452, 0.757, -12.94], [-9.185, 2.836, -12.903], [-6.366, 0.56, -12.855], [-14.9, -0.762, -12.572], [-6.404, 3.144, -12.254], [-15.161, -3.399, -11.946], [-12.708, 0.571, -11.915], [-2.26, 3.189, -11.791], [-11.131, 4.244, -11.823], [-4.325, -0.713, -11.812], [-8.786, 0.408, -11.782], [-6.507, 3.735, -9.568], [-0.019, 0.028, -9.313], [-13.014, 0.09, -9.306], [-2.207, 3.716, -9.23], [-4.349, -0.08, -9.26], [-10.866, 3.862, -9.234], [-8.679, 0.047, -9.202], [-15.18, -1.234, -8.412], [-10.884, -1.161, -8.38], [-13.037, 2.586, -8.401], [-6.527, -1.341, -8.427], [-8.644, 2.596, -8.423], [-2.15, 6.261, -8.401], [-4.433, 2.489, -8.422], [-15.211, -1.255, -5.757], [-10.865, -1.255, -5.757], [-13.038, 2.509, -5.757], [-6.519, -1.255, -5.757], [-8.692, 2.509, -5.757], [-2.173, 6.273, -5.757], [-4.346, 2.509, -5.757], [-13.038, 0.0, -4.877], [-8.692, 0.0, -4.877], [-10.865, 3.764, -4.877], [-4.346, 0.0, -4.877], [-6.519, 3.764, -4.877], [0.0, 0.0, -4.877], [-2.173, 3.764, -4.877], [-13.038, 0.0, -2.212], [-8.692, 0.0, -2.212], [-10.865, 3.764, -2.212], [-4.346, 0.0, -2.212], [-6.519, 3.764, -2.212], [0.0, 0.0, -2.212], [-2.173, 3.764, -2.212], [-15.211, -1.255, -1.332], [-10.865, -1.255, -1.332], [-13.038, 2.509, -1.332], [-6.519, -1.255, -1.332], [-8.692, 2.509, -1.332], [-2.173, 6.273, -1.332], [-4.346, 2.509, -1.332], [-15.211, -1.255, 1.332], [-10.865, -1.255, 1.332], [-13.038, 2.509, 1.332], [-6.519, -1.255, 1.332], [-8.692, 2.509, 1.332], [-2.173, 6.273, 1.332], [-4.346, 2.509, 1.332], [-13.038, 0.0, 2.212], [-8.692, 0.0, 2.212], [-10.865, 3.764, 2.212], [-4.346, 0.0, 2.212], [-6.519, 3.764, 2.212], [0.0, 0.0, 2.212], [-2.173, 3.764, 2.212], [-13.038, 0.0, 4.877], [-8.692, 0.0, 4.877], [-10.865, 3.764, 4.877], [-4.346, 0.0, 4.877], [-6.519, 3.764, 4.877], [0.0, 0.0, 4.877], [-2.173, 3.764, 4.877], [-15.211, -1.255, 5.757], [-10.865, -1.255, 5.757], [-13.038, 2.509, 5.757], [-6.519, -1.255, 5.757], [-8.692, 2.509, 5.757], [-2.173, 6.273, 5.757], [-4.346, 2.509, 5.757], [-15.22, -1.142, 8.434], [-10.989, -1.203, 8.419], [-13.075, 2.609, 8.43], [-6.545, -1.42, 8.432], [-8.702, 2.344, 8.378], [-2.033, 6.348, 8.524], [-4.369, 2.452, 8.445], [-10.832, 3.769, 9.105], [-8.72, -0.172, 9.216], [-2.235, 3.803, 9.189], [-6.644, 3.621, 9.434], [-13.104, 0.131, 9.386], [-4.353, -0.102, 9.168], [-15.066, -3.552, 9.537], [-9.174, 4.524, 11.2], [-1.754, 2.91, 12.047], [-5.561, 2.816, 11.85], [-8.41, 0.717, 12.017], [-4.872, -1.002, 11.709], [-12.352, 0.856, 11.865], [-13.592, -2.523, 11.768], [-0.642, 5.906, 12.238], [0.609, 3.716, 12.737], [-7.967, 3.064, 12.922], [-0.647, 0.814, 12.953], [-8.5, -1.526, 13.16], [-6.101, 0.612, 13.304], [-5.824, 4.914, 13.398], [-13.515, 2.683, 13.326], [-10.764, 2.834, 14.326], [-3.21, 0.653, 14.303], [-3.337, 4.518, 14.579], [-10.812, -1.177, 14.591], [-6.417, 2.604, 15.348], [-1.182, 6.256, 14.953], [-14.116, 0.741, 15.338], [-8.824, 0.93, 14.933], [-1.202, 2.704, 14.915], [-14.304, -3.025, 15.325], [-8.6, 4.426, 15.316], [-6.682, -0.988, 15.475], [-2.406, 6.398, 17.495], [-10.097, 4.526, 17.65], [-2.41, 2.626, 17.498], [-10.005, 0.801, 17.514], [-0.222, 4.509, 17.836], [-7.83, 2.678, 17.85], [-0.226, 0.755, 17.857], [-7.869, -1.13, 17.99], [-5.719, 4.525, 18.442], [-13.328, 2.64, 18.366], [-5.725, 0.772, 18.41], [-13.308, -1.131, 18.369], [-3.083, 4.523, 19.512], [-10.749, 2.603, 19.573], [-3.099, 0.75, 19.503], [-10.728, -1.054, 19.565], [-0.709, 2.657, 20.009], [-8.331, 0.812, 20.051], [-0.712, 6.397, 20.004], [-8.324, 4.5, 20.071], [1.697, 4.523, 20.484], [-5.924, 2.639, 20.54], [1.669, 0.759, 20.493], [-5.928, -1.104, 20.531], [-10.935, 0.769, 21.722], [-3.308, 2.636, 21.632], [-10.941, -2.991, 21.661], [-3.312, -1.119, 21.636], [-1.2, 4.526, 22.16], [-8.8, 2.659, 22.181], [-1.196, 0.76, 22.161], [-8.798, -1.123, 22.172], [0.979, 2.648, 22.49], [-6.623, 0.765, 22.538], [0.979, 6.402, 22.477], [-6.594, 4.531, 22.537], [-2.41, 4.532, 24.711], [-9.992, 2.66, 24.726], [-2.396, 0.782, 24.727], [-9.969, -1.145, 24.722], [-0.202, 2.657, 25.043], [-7.807, 0.76, 25.085], [-0.22, 6.427, 25.015], [-7.781, 4.516, 25.08], [-5.674, 2.609, 25.62], [-13.285, 0.812, 25.489], [-5.676, -1.107, 25.615], [-13.282, -3.021, 25.483]]}, "structure_relaxed_in_r2scan": {"lattice_angstrom": [[0.0, 7.528, 0.0], [-15.211, -3.764, 0.0], [9.058, 3.687, 44.957]], "species": ["Nb", "Nb", "Nb", "Nb", "Nb", "Nb", "Nb", "Nb", "Nb", "Nb", "Nb", "Nb", "Sb", "Sb", "Sb", "Sb", "Nb", "Nb", "Nb", "Nb", "Sb", "Sb", "Sb", "Sb", "Se", "Se", "Se", "Se", "Se", "Se", "Se", "Cd", "Cd", "Cd", "Cd", "Cd", "Cd", "Cd", "Se", "Se", "Se", "Se", "Se", "Se", "Se", "Cd", "Cd", "Cd", "Cd", "Cd", "Cd", "Cd", "Se", "Se", "Se", "Se", "Se", "Se", "Se", "Cd", "Cd", "Cd", "Cd", "Cd", "Cd", "Cd", "Se", "Se", "Se", "Se", "Se", "Se", "Se", "Cd", "Cd", "Cd", "Cd", "Cd", "Cd", "Cd", "Se", "Se", "Se", "Se", "Se", "Se", "Se", "Cd", "Cd", "Cd", "Cd", "Cd", "Cd", "Cd", "Se", "Se", "Se", "Se", "Se", "Se", "Se", "Cd", "Cd", "Cd", "Cd", "Cd", "Cd", "Cd", "Se", "Se", "Se", "Se", "Se", "Se", "Se", "Cd", "Cd", "Cd", "Cd", "Cd", "Cd", "Cd", "Se", "Se", "Se", "Se", "Se", "Se", "Se", "Se", "Nb", "Nb", "Nb", "Nb", "Nb", "Nb", "Nb", "Sb", "Sb", "Sb", "Sb", "Sb", "Nb", "Sb", "Nb", "Nb", "Sb", "Nb", "Sb", "Sb", "Sb", "Sb", "Sb", "Nb", "Nb", "Nb", "Nb", "Sb", "Sb", "Sb", "Sb", "Nb", "Nb", "Nb", "Nb", "Nb", "Nb", "Nb", "Nb", "Nb", "Nb", "Nb", "Nb", "Sb", "Sb", "Sb", "Sb", "Nb", "Nb", "Nb", "Nb", "Sb", "Sb", "Sb", "Sb", "Sb", "Sb", "Sb", "Sb", "Nb", "Nb", "Nb", "Nb", "Sb", "Sb", "Sb", "Sb"], "cartesian_positions_angstrom": [[-4.581, 0.845, -18.253], [-12.177, 2.754, -18.196], [-12.154, -1.006, -18.172], [-4.584, 4.629, -18.172], [-2.155, 2.754, -17.758], [-9.743, 0.892, -17.787], [-2.143, 6.472, -17.75], [-9.733, 4.617, -17.75], [-7.22, -0.99, -17.384], [-14.846, 0.834, -17.26], [-7.282, 2.747, -17.256], [-14.906, -2.92, -17.172], [-4.701, 2.666, -16.086], [-4.704, -0.962, -16.077], [-12.252, 0.905, -16.038], [-12.248, -2.916, -16.028], [-2.515, 0.858, -15.654], [-2.667, 4.606, -15.65], [-10.164, -0.977, -15.617], [-10.024, 2.724, -15.616], [-7.969, 0.788, -15.388], [-7.979, 4.734, -15.355], [-0.48, 6.394, -15.284], [-0.452, 2.796, -15.269], [-4.169, 4.508, -13.104], [-10.753, -0.916, -12.959], [-13.107, 2.946, -12.897], [-2.463, 0.748, -12.94], [-9.169, 2.86, -12.897], [-6.392, 0.562, -12.839], [-14.923, -0.758, -12.59], [-6.421, 3.144, -12.262], [-15.18, -3.368, -11.928], [-12.738, 0.577, -11.934], [-2.276, 3.209, -11.843], [-11.112, 4.242, -11.807], [-4.332, -0.722, -11.829], [-8.807, 0.417, -11.791], [-6.513, 3.739, -9.548], [-0.037, 0.031, -9.284], [-13.023, 0.086, -9.3], [-2.216, 3.717, -9.251], [-4.359, -0.074, -9.26], [-10.867, 3.858, -9.203], [-8.685, 0.041, -9.196], [-15.191, -1.222, -8.427], [-10.894, -1.156, -8.387], [-13.052, 2.582, -8.415], [-6.531, -1.341, -8.439], [-8.646, 2.59, -8.433], [-2.171, 6.254, -8.411], [-4.434, 2.488, -8.436], [-15.211, -1.255, -5.757], [-10.865, -1.255, -5.757], [-13.038, 2.509, -5.757], [-6.519, -1.255, -5.757], [-8.692, 2.509, -5.757], [-2.173, 6.273, -5.757], [-4.346, 2.509, -5.757], [-13.038, 0.0, -4.877], [-8.692, 0.0, -4.877], [-10.865, 3.764, -4.877], [-4.346, 0.0, -4.877], [-6.519, 3.764, -4.877], [0.0, 0.0, -4.877], [-2.173, 3.764, -4.877], [-13.038, 0.0, -2.212], [-8.692, 0.0, -2.212], [-10.865, 3.764, -2.212], [-4.346, 0.0, -2.212], [-6.519, 3.764, -2.212], [0.0, 0.0, -2.212], [-2.173, 3.764, -2.212], [-15.211, -1.255, -1.332], [-10.865, -1.255, -1.332], [-13.038, 2.509, -1.332], [-6.519, -1.255, -1.332], [-8.692, 2.509, -1.332], [-2.173, 6.273, -1.332], [-4.346, 2.509, -1.332], [-15.211, -1.255, 1.332], [-10.865, -1.255, 1.332], [-13.038, 2.509, 1.332], [-6.519, -1.255, 1.332], [-8.692, 2.509, 1.332], [-2.173, 6.273, 1.332], [-4.346, 2.509, 1.332], [-13.038, 0.0, 2.212], [-8.692, 0.0, 2.212], [-10.865, 3.764, 2.212], [-4.346, 0.0, 2.212], [-6.519, 3.764, 2.212], [0.0, 0.0, 2.212], [-2.173, 3.764, 2.212], [-13.038, 0.0, 4.877], [-8.692, 0.0, 4.877], [-10.865, 3.764, 4.877], [-4.346, 0.0, 4.877], [-6.519, 3.764, 4.877], [0.0, 0.0, 4.877], [-2.173, 3.764, 4.877], [-15.211, -1.255, 5.757], [-10.865, -1.255, 5.757], [-13.038, 2.509, 5.757], [-6.519, -1.255, 5.757], [-8.692, 2.509, 5.757], [-2.173, 6.273, 5.757], [-4.346, 2.509, 5.757], [-15.194, -1.172, 8.418], [-10.946, -1.198, 8.409], [-13.059, 2.572, 8.412], [-6.552, -1.443, 8.412], [-8.683, 2.358, 8.366], [-2.027, 6.311, 8.514], [-4.337, 2.418, 8.427], [-10.838, 3.763, 9.091], [-8.689, -0.15, 9.276], [-2.204, 3.756, 9.211], [-6.604, 3.597, 9.444], [-13.079, 0.09, 9.411], [-4.353, -0.138, 9.188], [-15.061, -3.594, 9.539], [-9.378, 4.436, 11.288], [-1.704, 2.814, 12.037], [-5.579, 2.821, 11.839], [-8.41, 0.71, 11.957], [-4.946, -1.013, 11.7], [-12.373, 0.835, 11.884], [-13.567, -2.63, 11.703], [-0.669, 5.836, 12.239], [0.617, 3.699, 12.772], [-7.976, 3.086, 12.935], [-0.59, 0.731, 12.96], [-8.546, -1.554, 13.11], [-6.125, 0.599, 13.29], [-5.859, 4.902, 13.408], [-13.506, 2.692, 13.34], [-10.757, 2.809, 14.378], [-3.285, 0.705, 14.358], [-3.376, 4.48, 14.573], [-10.793, -1.117, 14.599], [-6.48, 2.637, 15.382], [-1.306, 6.323, 14.887], [-14.268, 0.78, 15.358], [-8.814, 0.939, 14.989], [-1.28, 2.627, 14.911], [-14.32, -3.096, 15.359], [-8.618, 4.467, 15.304], [-6.654, -1.003, 15.482], [-2.421, 6.416, 17.528], [-10.094, 4.555, 17.661], [-2.408, 2.661, 17.536], [-10.029, 0.808, 17.551], [-0.213, 4.525, 17.908], [-7.861, 2.706, 17.864], [-0.231, 0.797, 17.888], [-7.86, -1.12, 17.998], [-5.736, 4.547, 18.436], [-13.351, 2.668, 18.39], [-5.746, 0.792, 18.421], [-13.323, -1.1, 18.392], [-3.107, 4.548, 19.549], [-10.761, 2.642, 19.606], [-3.118, 0.782, 19.534], [-10.732, -1.054, 19.598], [-0.694, 2.667, 20.043], [-8.314, 0.822, 20.07], [-0.702, 6.428, 20.038], [-8.308, 4.522, 20.09], [1.737, 4.543, 20.516], [-5.869, 2.663, 20.552], [1.719, 0.781, 20.524], [-5.894, -1.09, 20.552], [-10.881, 0.785, 21.747], [-3.262, 2.659, 21.689], [-10.891, -2.97, 21.715], [-3.278, -1.092, 21.683], [-1.184, 4.557, 22.189], [-8.784, 2.678, 22.209], [-1.174, 0.776, 22.204], [-8.774, -1.102, 22.201], [1.011, 2.671, 22.527], [-6.589, 0.789, 22.554], [1.012, 6.426, 22.512], [-6.564, 4.55, 22.561], [-2.43, 4.551, 24.738], [-10.008, 2.674, 24.746], [-2.427, 0.8, 24.746], [-10.01, -1.12, 24.735], [-0.22, 2.666, 25.068], [-7.824, 0.768, 25.098], [-0.244, 6.451, 25.035], [-7.812, 4.547, 25.09], [-5.714, 2.634, 25.595], [-13.327, 0.828, 25.491], [-5.714, -1.088, 25.585], [-13.327, -3.001, 25.508]]}}], "notes_on_the_results": {"notes": ["in cells 1 and 2 the two interfaces together are rich in the semiconductor's anions, as the search could choose among a face's endings and add atoms; a real contact with fewer to draw on could have another barrier", "at electron barriers under 0.16 eV the Fermi level is inside r²SCAN's own conduction band, whose electrons may hold the barrier up", "the search could add or remove atoms at the chemical potentials given, as if from a reservoir, and the interface energy includes what that gained; had the two crystals been their only source, with pure elements left over, the same cells would give 1.05 J/m², or less if those elements reacted in turn", "the calculated gap is 0.2 to 0.4 eV narrower than the measured one"]}, "run_times": ["structure search with the learned potential PET-MAD, 2 runs (129 to 197 atoms): 778 to 1,128 s each on 16 vCPUs (AMD EPYC).", "r²SCAN relaxation in our DFT code (129 atoms): 663 s on 16 vCPUs (AMD EPYC).", "r²SCAN single point in our DFT code (129 atoms): 594 s on 60 vCPUs (Intel Xeon).", "r²SCAN relaxation in our DFT code (197 atoms): 807 s on 60 vCPUs (AMD EPYC).", "r²SCAN single point in our DFT code (197 atoms): 330 s on 60 vCPUs (Intel Xeon)."]}